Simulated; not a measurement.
{"formula": "Sr2YTaO6", "space_group": "P2_1/c", "property": "point defect", "of": {"defect": "Ta vacancy"}, "method": {"name": "r²SCAN supercell at one k-point, searched from several starting structures in PBEsol, corrected for its size, and set against HSE06's band edges", "program": "VASP 6.6.1, with our DFT code for the band edges and the permittivity, our DFT code for the search for higher spins, and pydefect 0.10.1 for the correction", "known_error": "This sort of defect wasn't checked systematically, but donors' levels deeper than 0.1 eV were 0.4 eV from measured ones on average, and anion vacancies' 0.6 eV, and localised holes were up to 0.8 eV too deep; formation energies were 0.5 eV off for Schottky and Frenkel pairs, nearly all in halides, and a like calculation of neutral oxygen vacancies was 0.8 eV off."}, "notes": ["Charges from +3 to −5 were calculated, in a supercell of 80 atoms whose images lie 11.6 Å apart. There, at one mean-value k-point, away from Γ, VASP relaxed 82 defect structures with PBEsol, and then, with r²SCAN, the best at each charge that the defect held. A relaxation stops, often at its first step in the second functional, once it is predicted to gain under 4 meV more in the first or 8 meV in the second, and that gain is counted. One that runs out of steps may have up to 50 meV left. The size correction (after Kumagai and Oba) uses a static permittivity of 24 to 29 by axis.", "The remaining notes are on the crystal's structure and ground state.", "In a wide-gap oxide of Ti, V, Nb, Ta, Mo or W, the gap in r²SCAN is typically 0 to 15% below the measured edge of absorption, by our tests."], "caution": "Some of these results are doubtful; see the notes after them.", "structure": {"cell": {"a": 5.808, "b": 5.883, "c": 10.069, "beta": 125.03}, "sites": [["Sr", "4e", 0.258, 0.0362, 0.7497], ["Y", "2a", 0, 0, 0], ["Ta", "2d", 0.5, 0, 0.5], ["O", "4e", 0.1848, 0.0237, 0.2655], ["O", "4e", 0.2678, 0.6973, 0.041], ["O", "4e", 0.3502, 0.226, 0.0447]], "relaxed_in": "r²SCAN", "starting_structure": "a measured one from the Crystallography Open Database"}, "values": {"host_band_gap_eV": 5.47, "stable_charges": null, "transition_levels": [{"charges": "+2/+1", "above_valence_band_eV": null, "below_conduction_band_eV": null}, {"charges": "+1/-1", "above_valence_band_eV": null, "below_conduction_band_eV": null}, {"charges": "-1/-4", "above_valence_band_eV": 2.31, "below_conduction_band_eV": 3.17}, {"charges": "-4/-5", "above_valence_band_eV": 2.52, "below_conduction_band_eV": 2.95, "kind": "hole localised at the defect"}], "formation_energy_with_fermi_level_at_valence_band_top_eV": {"+2": 4.11, "+1": null, "0": 7.73, "-1": 9.4, "-2": 12.0, "-3": 14.02, "-4": null, "-5": null}, "formation_energy_with_fermi_level_in_mid_gap_eV": null, "growth_for_these_energies": {"favours_the_defect": "most", "chemical_potentials_from_elements_at_0_K_eV": {"Ta": -10.33}, "in_equilibrium_with": ["O₂ gas at 1000 K and 1 bar", "solid SrO from the Materials Project", "solid SrY₂O₄ from the Materials Project"]}, "opposite_growth": {"chemical_potentials_from_elements_at_0_K_eV": {"Ta": 0.0}, "in_equilibrium_with": ["elemental Ta"], "adds_to_formation_energy_eV": 10.33}, "unpaired_electrons": {"+2": 1, "+1": 2, "-1": 0, "-4": null, "-5": null}}, "ground_state": {"method": "r²SCAN", "program": "our DFT code", "energy_above_hull_meV_per_atom": 0, "magnetic_order": "none"}, "notes_on_the_results": {"notes": ["Aligned by the mean electrostatic potential, HSE06's valence-band top lies 0.76 eV below r²SCAN's, and its conduction-band bottom 0.29 eV above r²SCAN's, whose gap is 4.42 eV with the supercell's settings. These values leave out spin–orbit coupling, which narrows the ground state's gap by 0.05 eV. Unless it is said below, a deep level stays put while those edges move, so its depth changes by that edge's shift.", "The level (−1/−4) takes more than one electron at once (negative U), and there the charge −2 lies 0.29 eV higher and −3 lies 0.01 eV higher. At the level (−4/−5) the hole is localised on a single O (one with 4 Sr and 1 Y neighbours). Its energy is taken from the orbital that it empties, in the distorted cell with that orbital filled, since r²SCAN would spread it out, and moves with the valence-band top from r²SCAN to HSE06.", "At a charge of −5, its 6 nearest O (at first 2.00 Å away) move about 0.25 Å outwards. At a charge of −1, one O atom nearby moves 1.7 Å, and then has 2 O at 1.47 Å. At a charge of +2, with one unpaired electron and 80% of the atoms' spin on two O, one O atom nearby moves 1.7 Å, and then has 2 O at 1.46 Å, while one other O atom moves 1.0 Å, and 5 atoms have between them formed 3 O–O bonds of 1.36 to 1.46 Å. At a charge of −4 the defect has the localised hole. 67% of its orbital is on one O, with 15% on one Y nearby. The O's bond to Y, of 2.06 Å, lengthens by 0.13 Å, and its 4 bonds to Sr, of 2.35 to 3.25 Å, change by between −0.22 and +0.17 Å. The O moves 0.19 Å relative to those neighbours.", "At a charge of −3 it or the atoms near it can rearrange, but the best such structure that was found seems to miss being stable by 0.01 eV (which isn't settled) where it comes nearest: one Sr atom nearby moves 1.0 Å towards the site, and then has 4 O at 2.36 to 2.60 Å, while 2 other Sr atoms move 0.6 to 0.8 Å towards the site, and two O have formed a bond of 1.50 Å.", "Where a closed shell's last filled and first empty orbitals lay close in energy and were at least partly localised, our DFT code relaxed it in r²SCAN both without spin and as a triplet. For the charge of +3, where they lay 0.07 eV apart, the triplet was then relaxed in VASP too, and there it lies 0.88 eV lower than the closed shell, and so takes its place. For the charge of +1, where they lay 0.13 eV apart, the triplet was then relaxed in VASP too, and there it lies 0.32 eV lower than the closed shell, and so takes its place. No state with opposed spins and no net moment was sought.", "At a charge of −1 at least one starting structure didn't settle, or rearranged the whole cell, and is left out. At a charge of −3 or above, the vacancy's holes can bond the anions around it in many ways. So further starting structures brought those anions together, or moved one towards the empty site. The most promising new structures, if any, were also relaxed in r²SCAN, and count where it finds them clearly lower. A still lower one isn't ruled out. At a charge of −5 the correction for the cell's size is 3.0 eV. It takes the charge as a point, and hasn't been tested here at so high a charge, so what rests on that state is less sure than usual.", "This method gives each carrier all of its band edge's move from r²SCAN to HSE06, or none of it, though a carrier may really take a part. Carriers that several atoms near the defect share are given none, which may leave the calculated state too low at a charge of +2, +1, 0 and −2. So the energy at a charge of +1 turns on that, and isn't settled.", "These further numbers aren't settled. A state at a charge of +3 isn't counted, since this method can't put a further, loosely held hole on the same footing as the trapped first one. If it is counted, then by r²SCAN's own states, at +3, +2, +1, 0, −1, −2, −3, −4 and −5, without the trapped one, (+3/+2) lies 1.52 eV above the valence-band top.", "The state at a charge of +1 came out unstable beside a stable one with an odd electron, from whose structure it wasn't started. So a lower form or spin of it may have been missed, and its energy and levels aren't settled. By this method a hole also traps itself in the perfect crystal, by 0.72 eV, so no more than the rest of its depth binds it to the defect.", "These numbers aren't settled, and are only for information. With the Fermi level at the valence-band top, the formation energy came out at 6.21 eV at a charge of +1. Counted from the valence-band top, the runs put the level (+2/−1) at 1.76 eV.", "O₂ is taken as no richer than at 1000 K and 1 bar, and all else is at 0 K. With the Fermi level near enough to the conduction-band bottom its energy is below zero, so it would form until it had pushed the Fermi level back.", "The size correction reaches 3.0 eV, so the energy at a charge of −5 is less sure. Its structure at a charge of +1 isn't described here, and may differ by bonds that are broken or made. Only the nearest neighbours are listed, so longer bonds may be left out. In such a compound of Ta, HSE06's gap may be too wide as well as too narrow, and the levels' depths err with it. The edges' error also passes into the formation energies of charged states, and of those with a shallow or localised carrier.", "Separate calculations, on this crystal or similar ones, suggest that, at a charge of −4 or −5, the vacancy may have a lower structure than this search found, in which an atom of another element has left its own site for the empty one. So the values that this is estimated to change most aren't given, and others may be off by some tenths of an eV. The other values and notes are for the structures that were found, which may persist behind a barrier that wasn't calculated.", "At some charges this defect may be lower with a carrier that traps itself beside it, since such a trap wasn't sought at every charge. So the values that this is likeliest to change aren't given, and the others are for the structures that were found."]}, "run_times": {"this_property": ["Our DFT code, r²SCAN single point (20 atoms, 36 k-points): 21 s on 4 vCPUs (Intel Xeon).", "Our DFT code, HSE06 single point with band energies (20 atoms, 24 k-points, bands at 4 k-points): 85 s on 16 vCPUs (AMD EPYC).", "Our DFT code, r²SCAN single point with band energies (20 atoms, 64 k-points, bands at 4 k-points): 37 s on 4 vCPUs (Intel Xeon).", "Our DFT code, r²SCAN DFPT Γ-point phonons, permittivity and Born charges with their ground state (20 atoms, 36 k-points, further k-points of its own for the field's response): 33 s on 16 vCPUs (AMD EPYC).", "pydefect, finite-size charge corrections, 104 runs: 1 to 3 s each on 4 vCPUs, summing to 4.0 min.", "Our DFT code, r²SCAN relaxation of a supercell's atoms, to compare its spins, 4 runs (79 atoms, 1 k-point): from 4.0 min (4 steps) to 27 min (spin-polarised, 11 steps) on 4 vCPUs (Intel Xeon), summing to 44 min.", "Its runs, timed or not, include those on the perfect crystal, and any on an element, but not those behind its hull of competing phases."]}}